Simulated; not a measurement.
{"formula": "Hf3ZrS8", "space_group": "R-3m", "property": "point defect", "of": {"defect": "Nb on Hf's site"}, "method": {"name": "DD-RSH-CAM supercell at one k-point, with the atoms held where r²SCAN+rVV10 left them after a search in PBEsol, and corrected for its size", "program": "VASP 6.6.1, with our DFT code for the band gap and the permittivities, and pydefect 0.10.1 for the correction", "known_error": "Seventeen donors' levels were 0.19 eV from measured ones on average, but the six deeper than 0.1 eV were 0.4 off and the worst 1.7."}, "notes": ["Charges from +1 to −3 were calculated, in a supercell of 48 atoms whose images lie 10.3 Å apart. There, at one mean-value k-point, away from Γ, VASP relaxed 18 defect structures with PBEsol, and then, with r²SCAN+rVV10, the best at each charge that the defect held. A relaxation stops, often at its first step in the second functional, once it is predicted to gain under 4 meV more in the first or 8 meV in the second, and that gain is counted. One that runs out of steps may have up to 50 meV left. The size correction (after Kumagai and Oba) uses a static permittivity of 5 to 38 by axis.", "Where Nb has a partly filled d or f shell, its levels are less sure, since its structures and spins come from semilocal functionals, and a hybrid too can misplace such a shell.", "Each charge's spin was chosen at a k-point that splits degenerate levels, and in PBEsol unless another came close there, so a higher one may be the true one. Only the nearest neighbours are listed, so longer bonds may be left out.", "The remaining notes are on the crystal's structure and ground state.", "The gap in r²SCAN+rVV10 is typically 20 to 30% too narrow, by our tests."], "values": {"host_band_gap_eV": 1.95, "stable_charges": [1, 0, -1], "transition_levels": [{"charges": "+1/0", "above_valence_band_eV": 1.13, "below_conduction_band_eV": 0.81}, {"charges": "0/-1", "above_valence_band_eV": 1.65, "below_conduction_band_eV": 0.3}]}, "structure": {"cell": {"a": 7.289, "c": 18.011}, "sites": [["Hf", "9d", 0.5, 0, 0.5], ["Zr", "3b", 0, 0, 0.5], ["S", "6c", 0, 0, 0.2463], ["S", "18h", 0.1653, 0.8347, 0.0868]], "relaxed_in": "r²SCAN+rVV10", "starting_structure": "a calculated one from the Alexandria database"}, "ground_state": {"method": "r²SCAN+rVV10", "program": "our DFT code", "energy_above_hull_meV_per_atom": 8, "magnetic_order": "none"}, "notes_on_the_results": {"notes": ["VASP then ran DD-RSH-CAM on five of the defect's structures and on the perfect cell, with the atoms held. Those are the states that were stable in r²SCAN or might become so, with any other spin that lay lowest in PBEsol but that neither of the two could hold, and the hybrid hasn't tested any other charge. The valence-band top is the perfect cell's highest level, moved by r²SCAN's step from its k-point to the true top, and the gap of 1.9 eV is DD-RSH-CAM's by our DFT code. These values leave out spin–orbit coupling, which hardly changes the ground state's gap. DD-RSH-CAM's share of exact exchange falls from 100% at short range to 14% at long range, which is the inverse of the crystal's electronic permittivity, and is half way between at 0.4 Å. Where a band edge is made of d levels whose shell isn't full, DD-RSH-CAM's gap can be far too wide: by 1 to 3 eV in the monoxides from MnO to NiO (Liu et al., 2020, J. Phys.: Condens. Matter 32, 015502). In our tests it is 0.7 eV too wide in TiO₂, whose shell is empty, and in LiCoO₂, whose cobalt has no moment, it is 6.5 eV where HSE06 gives 4.2.", "As the Fermi level rises through the gap, the defect's charge goes from +1 to 0, then −1. (+1/0) lies 1.13 eV above the valence-band top and 0.81 eV below the conduction-band bottom. (0/−1) lies 1.65 eV above the valence-band top and 0.30 eV below the conduction-band bottom.", "Counting from the valence-band top, the study from r²SCAN+rVV10's energies, in HSE06's gap of 1.7 eV, has (+1/0) at 1.07 eV; (0/−1) unsettled at 1.57 eV. That puts (+1/0) 0.63 eV below HSE06's conduction-band bottom. That study's energy at a charge of 0 isn't plain r²SCAN's, whose self-interaction tends to spread a carrier. The trapped electron's energy is taken from its orbital, as calculated in the same structure without that carrier.", "At a charge of +1, it has 6 S at 2.48 Å, where Hf had 6 S at 2.54 Å. At a charge of 0, with one unpaired electron and 82% of the atoms' spin on one Nb, it has 6 S at 2.49 to 2.53 Å, where Hf had 6 S at 2.54 Å. At a charge of −1, with two unpaired electrons and 82% of the atoms' spin on one Nb, it has 6 S at 2.54 to 2.59 Å, where Hf had 6 S at 2.54 Å.", "With self-interaction taken out, the study in r²SCAN traps an electron 0.63 eV from the conduction-band bottom, at a charge of 0. Methods can differ by half an eV or more on such a carrier, even on one structure."]}, "run_times": {"this_property": ["Our DFT code, r²SCAN DFPT permittivity and Born charges with their ground state (12 atoms, 108 k-points, 6×6×6 k-mesh for the density and further k-points of its own for the field's response): 35 s on 16 vCPUs (AMD EPYC).", "Our DFT code, RPA@r²SCAN dielectric matrix at one q-point with its ground state (12 atoms, 4 k-points, 1,152 empty bands, 150 eV screening cutoff): 15 s on 16 vCPUs (AMD EPYC).", "Our DFT code, DD-RSH-CAM single point (12 atoms, 4×4×4 k-mesh): 58 s on 16 vCPUs (AMD EPYC).", "Our DFT code, DD-RSH-CAM's screened stand-in single point with band energies (12 atoms, 4×4×4 k-mesh, bands at 1 k-point): 2.1 min on 16 vCPUs (Intel Xeon).", "Our DFT code, r²SCAN single point, 2 runs (12 atoms): 9 s (50 k-points) and 12 s (5×5×5 k-mesh) on 4 vCPUs (AMD EPYC).", "Our DFT code, r²SCAN single point with band energies, 2 runs (12 atoms, 50 k-points): 11 s (bands at 11 k-points) and 16 s (bands at 33 k-points) on 4 vCPUs (AMD EPYC).", "Our DFT code, HSE06 single point with band energies (12 atoms, 4×4×4 k-mesh, bands at 1 k-point): 67 s on 16 vCPUs (AMD EPYC).", "Our DFT code, r²SCAN single point with band energies (12 atoms, 4×4×4 k-mesh, bands at 4 k-points): 7 s on 4 vCPUs (AMD EPYC).", "Our DFT code, r²SCAN DFPT Γ-point phonons, permittivity and Born charges with their ground state (12 atoms, 108 k-points, 6×6×6 k-mesh for the density and further k-points of its own for the field's response): 78 s on 16 vCPUs (AMD EPYC).", "pydefect, finite-size charge corrections, 30 runs: 2 to 4 s each on 4 vCPUs (AMD EPYC), summing to 92 s.", "Its runs, timed or not, include those on the perfect crystal, and the semilocal search for the defect's structures."]}}